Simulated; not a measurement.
{"formula": "SrSn2Sb", "space_group": "P4/mmm", "property": "Mössbauer parameters", "of": {"nucleus": "119Sn"}, "method": {"name": "r²SCAN+rVV10", "program": "dft", "known_error": "In our tests its isomer shifts missed 27 measured ones by 0.12 mm/s on average, and its splittings were typically a quarter off, and too large for tin(II)."}, "notes": ["The parameters are for atoms at rest. Velocities are for the γ ray of 23.87 keV. The splitting has the sign of eQVzz, for the excited level's tabulated quadrupole moment Q of −132 mb (Stone, IAEA, INDC(NDS)-0833, 2021).", "The isomer shift is against CaSnO₃ or SnO₂, from the density at the nucleus by a straight line that is fitted to the measured shifts of 27 sites. How well it ranks similar crystals hasn't been tested.", "Spin–orbit coupling is left out, which can move the gradients at and beside Sn and Sb. In our tests it moved some heavy elements' by next to nothing, and Bi's in Bi₂Se₃ by over half.", "Where the asymmetry is near 1, the signs and Vzz's axis say little."], "values": {"sites": {"Sn": {"isomer_shift_mm_per_s": 2.72, "quadrupole_splitting_mm_per_s": -1.19, "Vzz_1e21_V_per_m2": 12.8, "asymmetry": 0.9, "Vzz_axis": "at right angles to c"}}}, "structure": {"cell": {"a": 4.723, "c": 5.079}, "sites": [["Sr", "1a", 0, 0, 0], ["Sn", "2e", 0, 0.5, 0.5], ["Sb", "1c", 0.5, 0.5, 0]], "relaxed_in": "r²SCAN+rVV10", "starting_structure": "a calculated one from the Alexandria database"}, "ground_state": {"method": "r²SCAN+rVV10", "program": "dft", "energy_above_hull_meV_per_atom": 134, "magnetic_order": "none"}, "notes_on_the_results": {"notes": ["By Löwdin's projections, Sn's valence shell holds 1.56 s and 2.39 p electrons, of which the p orbital along the axis of Vzz holds 0.69 electrons, and the two across it 0.85 each on average. These counts move charge from anions to cations, so they compare only between sites with like neighbours, and to about 0.03 electron. In our tests an imbalance of under 0.2 electron followed the gradient poorly. In a few test crystals an s electron was worth about +3.6 mm/s of shift, and a p electron −0.4."]}, "run_times": {"this_property": ["r²SCAN+rVV10 single point with electric field gradients, 2 runs (4 atoms): 9 s (3,528 k-points) and 13 s (8,670 k-points) on 16 vCPUs (Intel Xeon).", "r²SCAN+rVV10 single point (4 atoms, 1,764 k-points): 20 s on 4 vCPUs (AMD EPYC).", "Together these used 7.2 vCPU-minutes."]}}